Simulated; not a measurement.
{"formula": "C6H8CaN2O8S2", "space_group": "P-1", "property": "band gap under pressure", "method": {"name": "r²SCAN+rVV10, from cells of slightly less and more volume with the shape and atoms relaxed, at 0 K", "program": "dft", "known_error": "In our tests of r²SCAN on nine mostly stiff crystals without moments, the gap's dE/d ln V was on average 1.0 eV from the measured one and its dE/dP 7 meV per GPa, though a soft crystal's error per GPa can be many times that."}, "notes": ["Its molecules, chains or layers are only weakly bound to one another, so the modulus, and any slope per GPa, is rough.", "The remaining notes are on the crystal's structure and ground state.", "The gap in r²SCAN+rVV10 is typically 20 to 30% too narrow, by our tests."], "caution": "Some of these results are doubtful; see the notes after them.", "structure": {"cell": {"a": 6.984, "b": 7.857, "c": 11.373, "alpha": 93.37, "beta": 100.05, "gamma": 110.93}, "sites": [["Ca", "2i", 0.0666, 0.2164, 0.422], ["C", "2i", 0.0059, 0.5396, 0.9464], ["C", "2i", 0.1647, 0.2247, 0.7172], ["C", "2i", 0.2181, 0.7314, 0.1299], ["C", "2i", 0.3001, 0.3335, 0.8333], ["C", "2i", 0.3645, 0.8868, 0.2219], ["C", "2i", 0.4752, 0.4359, 0.0404], ["O", "2i", 0.0766, 0.0553, 0.7184], ["O", "2i", 0.1527, 0.3143, 0.6299], ["O", "2i", 0.2184, 0.7022, 0.664], ["O", "2i", 0.2376, 0.0062, 0.5031], ["O", "2i", 0.2403, 0.5394, 0.4413], ["O", "2i", 0.2792, 0.2686, 0.2814], ["O", "2i", 0.3944, 0.8544, 0.3298], ["O", "2i", 0.4449, 0.0384, 0.1846], ["N", "2i", 0.1129, 0.5679, 0.1562], ["N", "2i", 0.4261, 0.5065, 0.8434], ["H", "2i", 0.2021, 0.5794, 0.6837], ["H", "2i", 0.2644, 0.6148, 0.5174], ["H", "2i", 0.2657, 0.6236, 0.3811], ["H", "2i", 0.2777, 0.9507, 0.4369], ["H", "2i", 0.3145, 0.1746, 0.2408], ["H", "2i", 0.3427, 0.7908, 0.7208], ["H", "2i", 0.3652, 0.054, 0.5676], ["H", "2i", 0.3865, 0.3825, 0.2709], ["S", "2i", 0.1779, 0.7642, 0.9784], ["S", "2i", 0.296, 0.2298, 0.9639]], "relaxed_in": "r²SCAN+rVV10", "starting_structure": "a calculated one from the Materials Cloud three-dimensional crystals database, as copied in the data set Massive Atomic Diversity"}, "values": {"gap_slope_with_pressure_meV_per_GPa": -48.4, "gap_slope_with_log_volume_eV": 1.17, "least_direct_gap_slope_with_log_volume_eV": 0.84, "hydrostatic_bulk_modulus_GPa": 24.2}, "ground_state": {"method": "r²SCAN+rVV10", "program": "dft", "energy_above_hull_meV_per_atom": 143, "band_gap_eV": 2.84, "magnetic_order": "none"}, "notes_on_the_results": {"notes": ["With 2% less and more volume (steps of 0.02 in ln V), and the shape and atoms relaxed, the pressure changes by +0.52 and −0.45 GPa, which is a bulk modulus of 24.2 GPa. Each 1% of volume changes a by 0.59%, b by 0.32% and c by 0.28%, and the angles too.", "The r²SCAN+rVV10 gap changes by −26 meV when squeezed and by +21 meV when stretched, so dE/d ln V is 1.17 eV and dE/dP is −48.4 meV per GPa.", "The least direct gap changes by −19 meV when squeezed and by +14 meV when stretched, so its dE/d ln V is 0.84 eV and its dE/dP is −34.5 meV per GPa.", "A slope of under 1 eV in the volume is within the method's error, so even its sign is unsure."]}, "run_times": {"this_property": ["r²SCAN+rVV10 relaxation in a fixed cell, 11 runs (54 atoms, 80 k-points): from 19 s (1 step) to 3.4 min (7 steps) on 16 vCPUs, summing to 20 min.", "r²SCAN+rVV10 single point with band energies, 3 runs (54 atoms, 18 k-points, bands at 37 k-points): 21 to 29 s each on 16 vCPUs (Intel Xeon), summing to 72 s.", "Together these used 5.7 vCPU-hours."]}}